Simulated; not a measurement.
{"formula": "Na2ScMoO4", "space_group": "P2/m", "property": "band gap", "method": {"name": "HSE06, without phonons or spin–orbit coupling", "program": "dft", "known_error": "In our one test on a magnet of a 4d or 5d metal HSE06's gap was about 2 eV wider than the measured one, and in 44 magnetic insulators of 3d metals it missed by 0.7 eV on average."}, "notes": ["Whether the gap is direct is judged in the zone of the magnetic cell, which is twice as large as the crystal's primitive cell and folds its bands.", "Excitations within a partly filled d shell can absorb light far below this gap.", "An atomic sphere holds only a third to three quarters of a 4d or 5d ion's spin.", "The remaining notes are on the crystal's structure and ground state.", "The gap in r²SCAN+U may be too narrow, but a U on Mo or W can also open a gap in a crystal that is really a metal.", "r²SCAN+U can choose the wrong magnetic order, or give one to a crystal that really has none."], "caution": "Some of these results are doubtful; see the notes after them.", "structure": {"cell": {"a": 5.483, "b": 3.149, "c": 5.7, "beta": 108.61}, "sites": [["Na", "1a", 0, 0, 0], ["Na", "1e", 0.5, 0.5, 0], ["Sc", "1f", 0, 0.5, 0.5], ["Mo", "1g", 0.5, 0, 0.5], ["O", "2m", 0.2315, 0, 0.7073], ["O", "2n", 0.2578, 0.5, 0.2888]], "relaxed_in": "r²SCAN+U (U = 2.7 eV on Mo)", "starting_structure": "a calculated one from the Alexandria database"}, "values": {"band_gap_eV": 3.25, "gap_type": "indirect", "least_direct_gap_eV": 3.36, "sizes_of_the_largest_moments_within_atomic_spheres_μB": {"Mo": 1.7}}, "ground_state": {"method": "r²SCAN+U", "program": "dft", "energy_above_hull_meV_per_atom": 0, "band_gap_eV": 3.37, "magnetic_order": "antiferromagnetic"}, "notes_on_the_results": {"notes": ["HSE06 can hold up moments and open a false gap in a compound of a 4d or 5d metal that is really a metal, as many ruthenates and molybdates are.", "The remaining notes are on the crystal's structure and ground state.", "A U works against bonds between atoms of Mo or W, and favours moments in their place. In this crystal, atoms of Mo or W have moments, and their polyhedra share edges or faces. Not all such neighbours really bond. But if these do, their moments, their couplings and the gap may be false, and a form with shorter bonds may be more stable. An oxide may also seem much more stable than it is: of 36 with such moments, the U lowered the energy above the hull in 28, and by over 100 meV per atom in 11."]}, "run_times": {"this_property": ["HSE06 single point with band energies (16 atoms, 36 k-points, bands at 8 k-points, spin-polarised): 43 s on 16 vCPUs (Intel Xeon).", "PBEsol+U single point (16 atoms, 20 k-points, spin-polarised): 7 s on 4 vCPUs (Intel Xeon).", "HSE06 single point (16 atoms, 36 k-points, spin-polarised): 24 s on 16 vCPUs (Intel Xeon).", "Together these used 18 vCPU-minutes."]}}